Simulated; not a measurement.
{"formula": "Ho", "space_group": "P6_3/mmc", "property": "the elastic constants, and the bulk, shear and Young's moduli", "method": {"name": "small strains, starting from the crystal as relaxed in OFR2", "program": "VASP 6.6.1", "run_in": "OFR2", "as_run": ["VASP strained the relaxed crystal, in OFR2."], "in_general": "The cell is strained slightly along each independent direction, its atoms are relaxed, and the elastic constants are read from the stresses, in the ground state's own method and magnetic order. The moduli are Hill's means for a dense polycrystal at 0 K. They say how a perfect crystal gives at first, and nothing of when it yields or breaks. Our DFT code, VASP or ABINIT gives the forces and stresses, and our own scripts fit the constants to them. Outside our DFT code they also relax the atoms, and they correct VASP's stress for its cutoff.", "caveats": ["Our PAW files hold the 4f electrons of Ho in the core, as those of a trivalent ion, so its 4f moments and levels are left out unless a method treats that shell by name."]}, "notes": ["VASP strained the relaxed crystal, in OFR2."], "structure": {"cell": {"a": 3.572, "c": 5.533}, "sites": [["Ho", "2c", "1/3", "2/3", 0.25]], "relaxed_in": "OFR2", "starting_structure": "a measured one from the Crystallography Open Database"}, "values": {"bulk_modulus_in_GPa": 45, "shear_modulus_in_GPa": 30, "Young's_modulus_in_GPa": 74}, "notes_on_the_results": {"notes": ["Elastic constants in GPa (atoms relaxed under strains of about 2%, x along a and y in the plane of a and b): C₁₁ = 85.8, C₁₂ = 25.9, C₁₃ = 22.9, C₃₃ = 90.4, C₄₄ = 28.8.", "A polycrystal, by Hill's mean: bulk modulus 45.1 GPa, shear modulus 30.2 GPa, Young's modulus 74.0 GPa, Poisson's ratio 0.23."]}, "run_times": {"this_calculation": ["The learned potential PET-OMat, finite-difference Hessian to precondition DFT's relaxation, 4 runs (2 atoms): 1 to 14 s each on 4 vCPUs (AMD EPYC), summing to 29 s.", "VASP, OFR2 relaxation in a fixed cell for the elastic constants, 2 runs (2 atoms, 7,935 k-points, 1 step): 59 to 69 s each on 16 vCPUs (AMD EPYC).", "VASP, OFR2 relaxation in a fixed cell for the elastic constants, 2 runs (2 atoms, 7,935 k-points, 3 steps): 5.8 to 5.9 min each on 32 vCPUs.", "Together these used 6.8 vCPU-hours."]}}